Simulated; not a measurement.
{"formula": "MgZnPtO4", "space_group": "Imma", "property": "quasiparticle band gap", "method": {"name": "G₀W₀ from r²SCAN, without phonons or spin–orbit coupling, but for the values that name the coupling", "program": "dft", "known_error": "In our tests on nine compounds of Fe, Co, Ni, Ru or Pt without moments, whose gaps are under 3 eV, G₀W₀ from r²SCAN missed the measured gap by 0.25 eV on average, and was usually too wide."}, "notes": ["For the gap with spin–orbit coupling, each band edge is moved as the coupling moves it in r²SCAN.", "Excitons absorb light below this gap: by some tens of meV in a covalent semiconductor, by up to several tenths of an eV in an oxide, and by 1 to 4 eV where molecular ions or separate groups, such as NO₂⁻ or VO₄³⁻, hold them.", "The DFT code gives the quasiparticle levels, and our own scripts extrapolate them in plane waves and k-points and interpolate them onto a denser mesh of k-points.", "Coordinates of k are in the reciprocal axes of the conventional cell."], "caution": "Some of these results are doubtful; see the notes after them.", "structure": {"cell": {"a": 5.913, "b": 6.125, "c": 8.488}, "sites": [["Mg", "4c", 0.25, 0.25, 0.25], ["Zn", "4e", 0, 0.25, 0.6479], ["Pt", "4a", 0, 0, 0], ["O", "8h", 0, 0.0215, 0.2384], ["O", "8i", 0.2263, 0.25, 0.0025]], "relaxed_in": "r²SCAN", "starting_structure": "a calculated one from the Alexandria database"}, "values": {"band_gap_eV": 3.02, "gap_type": "direct", "valence_top_at": "zone-boundary point k = (0, 0, 1)", "conduction_bottom_at": "zone-boundary point k = (0, 0, 1)", "least_direct_gap_eV": 3.02, "numerical_error_eV": 0.07, "quasiparticle_weight_at_valence_top": 0.76, "quasiparticle_weight_at_conduction_bottom": 0.8, "gap_between_the_same_states_in_r²SCAN_eV": 1.36, "gap_between_the_same_states_with_bare_exchange_eV": 10.9, "band_gap_with_spin_orbit_eV": 3.08, "least_direct_gap_with_spin_orbit_eV": 3.08}, "ground_state": {"method": "r²SCAN", "program": "dft", "energy_above_hull_meV_per_atom": 0, "band_gap_eV": 1.36, "band_gap_with_spin_orbit_eV": 1.43, "magnetic_order": "none"}, "notes_on_the_results": {"notes": ["On 64 k-points, with the screening and the empty bands cut off at 100 eV, G₀W₀'s gap is an unconverged 2.69 eV. Extrapolating the mesh, from 27 and 64 points, changes that by 0.00 eV. Extrapolating the basis, by runs with harder PAW files and cutoffs of up to 260 eV on a coarser mesh, and by a remainder that is fitted to higher cutoffs in small cells, changes it by +0.33 eV. The numerical error is about ±0.07 eV, mostly from the basis.", "G₀W₀ more than doubles r²SCAN's gap, so it depends more than usual on that start. In our tests on 14 such crystals, a start from HSE06 gave 0.1 to 1.3 eV more, with a median of 0.45."]}, "run_times": {"this_property": ["G₀W₀@r²SCAN quasiparticle energies with their ground state, 5 runs (14 atoms): from 7 s (4 k-points, 413 bands, 100 eV screening cutoff) to 41 s (4 k-points, 1,535 bands, 260 eV screening cutoff) on 4 vCPUs, summing to 91 s.", "G₀W₀@r²SCAN quasiparticle energies with their ground state (14 atoms, 4×4×4 k-mesh, 413 bands, 100 eV screening cutoff): 14 s on 16 vCPUs (AMD EPYC).", "r²SCAN single point with band energies (14 atoms, 4×4×4 k-mesh, bands at 19 k-points): 5 s on 4 vCPUs (AMD EPYC).", "r²SCAN+SOC single point with band energies (14 atoms, 4×4×4 k-mesh, with a search for the band edges over many further k-points): 8 s on 16 vCPUs (AMD EPYC).", "Together these used 12 vCPU-minutes."]}}